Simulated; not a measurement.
{"material": "amorphous Si₉₃La₇ oxynitride with 63% N", "family": "silicate glasses and oxynitrides", "design": {"base": "Si", "second": "La", "second_percent": 7, "third": null, "third_percent": 0, "fourth": null, "fourth_percent": 0, "nitrogen": 63}, "nominal_atomic_percent": {"La": 2.81, "N": 37.74, "O": 22.17, "Si": 37.29}, "method": "One cell of this glass, which learned potentials quenched from the melt and DFT then relaxed. One cell's values scatter about the glass's. Springs kept the hot anions from pairing. So fast a quench leaves more disorder than a real glass has, and the composition may really crystallise or unmix. VASP then calculated the cells in r²SCAN+rVV10 at one k-point, without spin. A cell counts as relaxed if no force is over 0.15 eV/Å. A learned potential proposes how the ions follow a strain or a field, and directions in which it slides are pinned. That can leave one cell's modulus a fifth too high. The moduli are Voigt's averages, an upper bound. Neighbours are counted within 1.32 times the cation's usual distance to its three nearest anions, and their means are over the cations. The mean bond length averages each kind of bond's median. The formation energy is from the elements' crystals and molecules, whose runs had their own cutoff and k-meshes, with no correction. The electrons' responses are plain r²SCAN's. The spectrum is of independent electrons on a finer mesh, with the empty bands raised by HSE06's shift. Tauc's line is fitted where α is 30,000 to 200,000 per cm, and no gap is given where it ends well below the cells' lowest transitions. The index is at 633 nm, from ε∞ in a finite field, with that spectrum's dispersion.", "check_against_measurements": {"summary": "Against measurements on dense films and bulk glasses of oxides and oxynitrides, this method's mean error, and its root-mean-square error in a change, were: density 1% low and 5% (45 cases); Young's modulus 18% low and 21% (29 cases); index 1% high and 3% (34 cases); dielectric constant κ 3% low and 37% (76 cases); Tauc gap 13% low and 23% (31 cases, and 1 with no value). Over amorphous materials of all sorts, they were 1% high and 2% for 50 bond lengths, and 1% high and 13% for 53 coordination numbers. No formation energy or thermal conductivity was compared.", "properties": {"density": {"bar": "met", "least_change_taken_as_resolved": "12%"}, "Young's modulus": {"bar": "missed, with an error in a change of 21% (23% among films), against a bar of 11% and 64% for predicting no change", "least_change_taken_as_resolved": "26%"}, "refractive index": {"bar": "missed, with an error in a change of 4.1% among films, against a bar of 3.5% and 19% for predicting no change", "least_change_taken_as_resolved": "7%"}, "dielectric constant κ": {"bar": "missed, with an error in a change of 37% (45% among films), against a bar of 15% and 90% for predicting no change", "least_change_taken_as_resolved": "57%"}, "Tauc gap": {"bar": "missed, with an error in a change of 23%, against a bar of 9% and 39% for predicting no change", "least_change_taken_as_resolved": "26%"}, "mean bond length": {"bar": "missed, with an error in a change of 2.7% among films, against a bar of 2% and 22% for predicting no change", "least_change_taken_as_resolved": "4%"}, "mean coordination number": {"bar": "missed, with an error in a change of 13% (15% among films), against a bar of 10% and 69% for predicting no change", "least_change_taken_as_resolved": "17%"}}}, "atoms_in_the_cell": {"La": 3, "N": 37, "O": 23, "Si": 37}, "density_g_per_cm3": 3.418, "youngs_modulus_gpa": 200.728, "mean_coordination": 4.4, "mean_bond_length_angstrom": 1.858, "formation_energy_ev_per_atom": -1.817, "static_dielectric_constant": 9.049, "refractive_index": 1.927, "tauc_gap_ev": 4.758, "bulk_modulus_gpa": 143.312, "shear_modulus_gpa": 79.241, "electronic_dielectric_constant": 3.629, "hse06_gap_between_levels_at_gamma_ev": 4.793, "failures": [], "structure_from_the_learned_potential": {"cubic_cell_side_angstrom": 10.437, "positions_angstrom": {"La": [[6.993, 4.903, 7.281], [8.512, 5.418, 3.165], [7.899, 2.139, 1.371]], "N": [[3.265, 7.327, 5.9], [2.138, 8.768, 0.729], [9.439, 2.402, 3.403], [0.467, 10.22, 4.234], [5.021, 9.399, 6.853], [0.492, 7.256, 9.119], [4.512, 2.216, 5.703], [6.636, 1.005, 6.539], [4.778, 7.962, 10.041], [1.264, 5.546, 6.915], [1.791, 7.847, 3.424], [4.615, 3.582, 3.448], [2.257, 2.89, 7.621], [10.328, 8.577, 1.955], [5.905, 9.185, 4.016], [9.465, 4.5, 0.999], [3.125, 6.225, 8.476], [1.201, 4.501, 9.675], [2.685, 9.0, 8.37], [7.603, 7.504, 2.633], [0.332, 9.939, 9.608], [0.255, 5.258, 4.174], [6.642, 9.673, 1.31], [8.832, 6.007, 6.157], [8.484, 10.287, 2.73], [2.498, 2.102, 10.358], [3.02, 5.387, 3.908], [10.004, 3.47, 6.127], [5.148, 2.579, 0.813], [1.513, 3.63, 2.057], [2.061, 3.168, 4.842], [0.629, 0.854, 1.721], [4.658, 1.765, 8.417], [7.799, 9.067, 6.036], [4.08, 4.494, 6.435], [6.053, 1.382, 3.388], [4.26, 10.386, 0.002]], "O": [[0.835, 1.204, 6.448], [4.399, 5.227, 1.4], [7.802, 3.542, 9.24], [7.344, 3.127, 5.148], [1.281, 6.12, 1.316], [3.265, 1.467, 2.416], [4.42, 7.22, 3.203], [0.086, 2.172, 9.083], [5.796, 6.69, 7.861], [6.413, 10.136, 8.996], [2.681, 9.888, 5.748], [9.798, 7.882, 4.804], [8.86, 8.011, 7.871], [6.182, 7.185, 5.304], [8.393, 5.981, 9.333], [0.511, 9.127, 6.89], [8.963, 0.417, 7.855], [5.19, 4.944, 9.494], [8.653, 0.826, 10.377], [8.561, 8.245, 0.098], [6.96, 4.635, 0.956], [8.887, 1.022, 5.398], [6.091, 5.646, 3.465]], "Si": [[3.745, 3.593, 4.924], [8.13, 0.196, 6.536], [1.164, 2.764, 6.253], [8.975, 2.59, 5.015], [4.134, 1.602, 10.092], [1.428, 5.868, 8.656], [0.288, 8.621, 3.722], [3.423, 8.853, 6.771], [3.367, 8.983, 9.987], [8.884, 7.728, 6.225], [6.102, 1.914, 5.16], [6.163, 8.793, 5.673], [0.728, 9.807, 0.838], [9.941, 0.778, 3.169], [10.326, 5.202, 5.85], [0.706, 4.645, 0.886], [9.187, 7.406, 9.305], [4.732, 6.538, 9.038], [8.248, 8.771, 1.664], [1.561, 4.351, 3.665], [6.682, 10.223, 2.962], [5.585, 0.374, 7.744], [3.934, 2.821, 7.232], [1.418, 7.628, 1.764], [9.7, 0.786, 9.203], [1.112, 10.237, 5.794], [6.147, 7.422, 3.604], [1.936, 2.015, 1.596], [8.268, 4.661, 10.273], [5.732, 9.465, 10.351], [3.016, 5.846, 6.796], [3.071, 7.094, 4.208], [1.531, 2.884, 9.163], [5.395, 4.312, 0.523], [4.733, 2.187, 2.531], [4.549, 5.269, 3.018], [0.978, 8.822, 8.459]]}}, "structure_relaxed_by_dft": {"cubic_cell_side_angstrom": 10.439, "positions_angstrom": {"La": [[6.987, 4.909, 7.289], [8.506, 5.405, 3.169], [7.897, 2.134, 1.346]], "N": [[3.275, 7.332, 5.904], [2.135, 8.768, 0.722], [9.426, 2.409, 3.4], [0.462, 10.231, 4.242], [5.024, 9.407, 6.846], [0.488, 7.261, 9.122], [4.518, 2.228, 5.705], [6.638, 1.015, 6.547], [4.781, 7.957, 10.049], [1.264, 5.56, 6.922], [1.798, 7.854, 3.427], [4.615, 3.591, 3.443], [2.257, 2.886, 7.627], [10.34, 8.591, 1.965], [5.918, 9.169, 4.005], [9.465, 4.499, 1.01], [3.123, 6.224, 8.485], [1.199, 4.501, 9.684], [2.691, 8.997, 8.37], [7.613, 7.493, 2.622], [0.349, 9.956, 9.609], [0.252, 5.266, 4.172], [6.647, 9.674, 1.309], [8.829, 6.006, 6.148], [8.486, 10.292, 2.717], [2.499, 2.101, 10.361], [3.02, 5.38, 3.921], [10.01, 3.477, 6.121], [5.149, 2.58, 0.814], [1.513, 3.631, 2.057], [2.06, 3.164, 4.843], [0.635, 0.858, 1.729], [4.665, 1.769, 8.422], [7.802, 9.077, 6.034], [4.075, 4.495, 6.446], [6.052, 1.38, 3.394], [4.264, 10.385, 10.435]], "O": [[0.831, 1.206, 6.463], [4.398, 5.234, 1.392], [7.803, 3.533, 9.249], [7.349, 3.138, 5.148], [1.266, 6.129, 1.325], [3.27, 1.467, 2.42], [4.428, 7.204, 3.207], [0.076, 2.182, 9.095], [5.793, 6.685, 7.865], [6.416, 10.126, 8.998], [2.677, 9.888, 5.746], [9.816, 7.893, 4.82], [8.856, 7.998, 7.866], [6.212, 7.175, 5.304], [8.389, 5.982, 9.347], [0.509, 9.134, 6.897], [8.971, 0.417, 7.856], [5.191, 4.928, 9.486], [8.662, 0.805, 10.386], [8.573, 8.261, 0.091], [6.962, 4.627, 0.957], [8.881, 1.027, 5.397], [6.1, 5.64, 3.459]], "Si": [[3.747, 3.611, 4.922], [8.131, 0.201, 6.542], [1.166, 2.764, 6.254], [8.98, 2.595, 5.018], [4.133, 1.599, 10.096], [1.426, 5.872, 8.664], [0.296, 8.632, 3.729], [3.426, 8.859, 6.772], [3.37, 8.981, 9.988], [8.874, 7.727, 6.218], [6.102, 1.92, 5.165], [6.167, 8.79, 5.669], [0.735, 9.819, 0.841], [9.935, 0.782, 3.172], [10.331, 5.212, 5.851], [0.707, 4.649, 0.892], [9.191, 7.406, 9.304], [4.729, 6.532, 9.046], [8.253, 8.773, 1.662], [1.55, 4.345, 3.671], [6.684, 10.228, 2.962], [5.589, 0.371, 7.748], [3.933, 2.824, 7.234], [1.421, 7.638, 1.767], [9.707, 0.785, 9.205], [1.109, 10.246, 5.801], [6.164, 7.414, 3.597], [1.938, 2.016, 1.598], [8.275, 4.658, 10.28], [5.732, 9.46, 10.355], [3.018, 5.854, 6.801], [3.069, 7.093, 4.216], [1.531, 2.885, 9.166], [5.393, 4.307, 0.52], [4.736, 2.189, 2.536], [4.546, 5.282, 3.016], [0.983, 8.828, 8.465]]}}, "run_times": ["melt and quench on the learned potential PET-MAD-S 1.6 (with VASP's single points, to correct its pressure), 6 runs (97 to 102 atoms): 6,657 to 8,002 s each on 4 vCPUs (AMD EPYC).", "r²SCAN+rVV10 relaxation in VASP, 6 runs (97 to 102 atoms): 304 to 510 s each on 16 vCPUs (AMD EPYC, Intel Xeon).", "r²SCAN response to a field in VASP, 4 runs (97 to 102 atoms): 1,018 to 2,304 s each on 16 vCPUs (AMD EPYC).", "r²SCAN+rVV10 force constants in VASP, 4 runs (97 to 102 atoms): 470 to 666 s each on 16 vCPUs (AMD EPYC, Intel Xeon).", "r²SCAN+rVV10 elastic constants in VASP, 6 runs (97 to 102 atoms): 577 to 1,621 s each on 16 vCPUs (AMD EPYC, Intel Xeon).", "HSE06 levels in VASP, 4 runs (97 to 102 atoms): 163 to 215 s each on 16 vCPUs (AMD EPYC).", "r²SCAN optical spectrum in VASP, 4 runs (97 to 102 atoms): 380 to 627 s each on 16 vCPUs (AMD EPYC, Intel Xeon)."]}